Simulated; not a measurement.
{"formula": "RbCdFe2Cl8", "space_group": "C2/m", "property": "Bader charges", "method": {"name": "r²SCAN+U+rVV10 (U = 2.5 eV on Fe), with Bader's analysis of the density", "program": "our DFT code", "known_error": "In our tests on over 100 crystals, our DFT code's and VASP's mean charges of an element differed by 0.01 e in the median, and by about 0.3 e at most, in perchlorates, where our DFT code's match a calculation with all the electrons."}, "notes": ["A Bader charge is not an oxidation state: in a salt it's usually smaller, and in an alloy it also counts how the atoms share the space.", "Our own script averages the atoms' charges, and gives any maximum of the density on a bond between two like atoms of a non-metal or metalloid to those atoms.", "Electrons between the atoms, as in an electride, count as an atom's unless the density has a maximum there.", "The remaining notes are on the crystal's structure and ground state.", "r²SCAN+U+rVV10 can choose the wrong magnetic order, or give one to a crystal that really has none."], "caution": "The crystal's structure or ground state is in some doubt; see the notes after the results.", "structure": {"cell": {"a": 10.063, "b": 7.207, "c": 9.322, "beta": 99.38}, "sites": [["Rb", "2a", 0, 0, 0], ["Cd", "2c", 0, 0, 0.5], ["Fe", "4i", 0.394, 0, 0.7153], ["Cl", "4i", 0.2565, 0, 0.4974], ["Cl", "4i", 0.3197, 0, 0.9263], ["Cl", "8j", 0.0328, 0.2488, 0.7114]], "relaxed_in": "r²SCAN+U+rVV10 (U = 2.5 eV on Fe)", "starting_structure": "a calculated one from the Alexandria database"}, "values": {"mean_charges_e": {"Rb": 0.89, "Cd": 1.24, "Fe": 1.5, "Cl": -0.64}, "mean_basin_volumes_Å3": {"Rb": 28.9, "Cd": 15.7, "Fe": 12.2, "Cl": 31.6}}, "ground_state": {"method": "r²SCAN+U+rVV10", "program": "our DFT code", "energy_above_hull_meV_per_atom": 83, "magnetic_order": "ferromagnetic", "kind_of_order_is_decided_in_this_method": false}, "notes_on_the_results": {"notes": ["The basins leave out 3% of the cell, where the density is under 0.001 electrons per bohr³.", "The remaining notes are on the crystal's structure and ground state.", "The magnetic order is undecided, since the lowest states are too close to rank with confidence.", "The ground state's Fermi level lies about 0.1 eV above a gap of about 1.3 eV, with 1 electron between them for every 12 atoms, and about 0.1 eV below a gap of about 1.5 eV, with 1 hole between them for every 12 atoms.", "The crystal comes out as a metal with its U, which suits insulators: a U favours moments, and an order of charges or orbitals that would open a gap can be missed."]}, "run_times": {"this_property": ["Our DFT code, r²SCAN+U+rVV10 single point with Bader charges (12 atoms, 324 k-points, spin-polarised): 2.1 min on 16 vCPUs (Intel Xeon)."]}}